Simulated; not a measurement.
{"formula": "C15H15N3O5S", "space_group": "P-1", "property": "effective masses", "method": {"name": "r²SCAN+rVV10 without spin–orbit coupling or phonons, as the bare bands' conductivity masses, averaged over each edge's carriers at 300 K", "program": "The DFT code and BoltzTraP2 26.3.1"}, "notes": ["A carrier's mass is the harmonic mean over directions.", "The distance to the next band is the least at one k-point, among the states within 0.1 eV of the edge.", "A density-of-states mass gives the effective density of states at 300 K, and can lie under the conductivity mass where a band isn't parabolic.", "Values are capped at 50 mₑ. A heavier mass is only rough, and the interpolation's noise can make it far too light.", "Coordinates of k are in the reciprocal axes of the conventional cell.", "The remaining notes are on the crystal's structure and ground state.", "In a crystal of molecules, the gap in r²SCAN+rVV10 was typically 35 to 45% narrower than by G₀W₀ in our tests."], "caution": "Some of these results are doubtful; see the notes after them.", "structure": {"cell": {"a": 8.861, "b": 9.334, "c": 9.479, "alpha": 88.52, "beta": 75.21, "gamma": 74.55}, "sites": [["C", "2i", 0.0057, 0.3033, 0.0261], ["C", "2i", 0.095, 0.6633, 0.1814], ["C", "2i", 0.1873, 0.666, 0.397], ["C", "2i", 0.2626, 0.4954, 0.5492], ["C", "2i", 0.295, 0.6268, 0.5851], ["C", "2i", 0.2986, 0.3673, 0.6254], ["C", "2i", 0.2937, 0.9392, 0.9274], ["C", "2i", 0.3178, 0.0121, 0.7975], ["C", "2i", 0.3707, 0.6339, 0.6946], ["C", "2i", 0.3709, 0.3756, 0.7381], ["C", "2i", 0.3951, 0.0976, 0.2491], ["C", "2i", 0.4078, 0.5056, 0.771], ["C", "2i", 0.4186, 0.1759, 0.1214], ["C", "2i", 0.4254, 0.844, 0.9668], ["C", "2i", 0.4738, 0.9947, 0.7092], ["H", "2i", 0.0345, 0.2133, 0.0979], ["H", "2i", 0.11, 0.3453, 0.9782], ["H", "2i", 0.0941, 0.606, 0.9155], ["H", "2i", 0.1188, 0.8512, 0.2827], ["H", "2i", 0.1627, 0.4495, 0.3767], ["H", "2i", 0.1728, 0.9542, 0.9973], ["H", "2i", 0.2152, 0.0809, 0.7636], ["H", "2i", 0.2378, 0.8439, 0.4914], ["H", "2i", 0.2718, 0.2666, 0.5975], ["H", "2i", 0.3155, 0.2508, 0.0926], ["H", "2i", 0.3999, 0.7341, 0.7189], ["H", "2i", 0.4006, 0.2781, 0.8006], ["H", "2i", 0.4054, 0.7858, 0.0676], ["H", "2i", 0.4664, 0.5072, 0.8583], ["H", "2i", 0.4943, 0.052, 0.6083], ["O", "2i", 0.0403, 0.7605, 0.089], ["O", "2i", 0.1133, 0.5301, 0.1745], ["O", "2i", 0.1122, 0.2683, 0.3796], ["O", "2i", 0.1233, 0.0325, 0.2691], ["O", "2i", 0.2135, 0.0355, 0.4911], ["N", "2i", 0.1303, 0.7375, 0.2881], ["N", "2i", 0.1974, 0.5242, 0.43], ["N", "2i", 0.2451, 0.7312, 0.488], ["S", "2i", 0.1954, 0.1103, 0.3558]], "relaxed_in": "r²SCAN+rVV10", "starting_structure": "a measured one from the Crystallography Open Database"}, "values": {"electron_mass_mₑ": 23, "electron_masses_by_direction_mₑ": {"at 9° from a": 9.7, "at 10° from the normal to the ab plane": 41, "at 3° from the normal to the ac plane": "over 50"}, "electron_density_of_states_mass_mₑ": 14, "effective_density_of_conduction_states_at_300_K_per_cm3": 1.3e+21, "conduction_bottom_at": "zone-boundary point k = (0, 0, 0.5)", "distance_to_the_next_conduction_band_eV": 0.01, "hole_mass_mₑ": 23, "hole_masses_by_direction_mₑ": {"along a": 8.0, "at 4° from the normal to the ab plane": "over 50", "normal to the ac plane": "over 50"}, "hole_density_of_states_mass_mₑ": 12, "effective_density_of_valence_states_at_300_K_per_cm3": 1e+21, "valence_top_at": "zone-boundary point k = (0.5, 0.5, 0)", "distance_to_the_next_valence_band_eV": 0.21}, "ground_state": {"method": "r²SCAN+rVV10", "program": "dft", "energy_above_hull_meV_per_atom": 191, "magnetic_order": "none"}, "notes_on_the_results": {"notes": ["Electrons, whose edge lies at the zone-boundary point k = (0, 0, 0.5): 9.70 mₑ at 9° from a, 41.3 at 10° from the normal to the ab plane and 340 at 3° from the normal to the ac plane, with a harmonic mean of 23.0. Their density-of-states mass, with all bands and valleys, is 13.7 mₑ. At the edge's own wavevector, the next band lies 0.12 eV higher. Among the states within 0.1 eV of the edge, that vertical distance falls to about 0.01 eV.", "Holes, whose edge lies at the zone-boundary point k = (0.5, 0.5, 0): 7.98 mₑ along a, 160 at 4° from the normal to the ab plane and 960 normal to the ac plane, with a harmonic mean of 22.6. Their density-of-states mass, with all bands and valleys, is 11.9 mₑ. At the edge's own wavevector, the next band lies 0.34 eV lower. Among the states within 0.1 eV of the edge, that vertical distance falls to about 0.21 eV.", "HSE06 puts the conduction bottom at zone-boundary point k = (0, 0.5, 0), so the electrons' masses may differ from these."], "on_the_method": {"known_error": "We have no test on crystals of molecules or on bands as narrow as its electrons' and holes', whose masses depend strongly on the functional, and whose real carriers often hop as small polarons."}}, "run_times": {"this_property": ["r²SCAN+rVV10 single point with band energies, 6 runs (78 atoms, 12 k-points): from 19 s (bands at 7 k-points) to 2.4 min (bands at 320 k-points) on 16 vCPUs, summing to 5.7 min.", "BoltzTraP2, band interpolation and Boltzmann transport (78 atoms, 10 bands, 216 irreducible k-points): 4 s on 4 vCPUs (AMD EPYC).", "Together these used 91 vCPU-minutes."]}}